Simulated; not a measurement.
{"formula": "TiSi", "space_group": "Pnma", "property": "dilute substitutional solute", "of": {"solute": "Ga"}, "method": {"name": "r²SCAN supercell, relaxed in a fixed cell and corrected for its strain", "program": "dft", "known_error": "In pure non-magnetic metals, plain r²SCAN missed 22 measured heats of solution by 0.13 eV on average and up to 0.5, 32 changes of volume by 0.6 Å³ and up to 3.8, with transition metals' the worst, and 18 bindings with a vacancy by 0.07 eV and up to 0.2, and all three heats at saturation were 0.3 to 0.7 eV too high; no compound was checked."}, "notes": ["One atom of Ga took the place of one of Si or Ti in a supercell of 64 atoms that repeats every 10.0 Å, and the atoms were relaxed in the fixed cell. Each of two unlike sites was calculated.", "No site between the atoms was calculated. Each relaxation kept its starting symmetry, so a lower form with less would have been missed. Zero-point motion and the entropy of vibrations are left out."], "structure": {"cell": {"a": 6.508, "b": 3.631, "c": 4.99}, "sites": [["Ti", "4c", 0.1759, 0.25, 0.1284], ["Si", "4c", 0.044, 0.25, 0.6448]], "relaxed_in": "r²SCAN", "starting_structure": "a calculated one from the Materials Project"}, "values": {"replaces": "Si", "heat_of_solution_from_its_element_eV": -0.05, "chemical_potential_of_the_replaced_atom_for_that_heat_from_its_element_eV": -0.59, "heat_of_solution_at_saturation_eV": 0.17, "change_of_volume_Å3_per_solute_atom": 3.0}, "ground_state": {"method": "r²SCAN", "program": "dft", "energy_above_hull_meV_per_atom": 0, "magnetic_order": "none"}, "notes_on_the_results": {"notes": ["Its heat of solution on Si is −0.05 eV, counted from α-Ga (space group Cmce), so dissolving it gives off heat. That is for the growth of the host that favours the solute most, with a chemical potential, counted from the element at 0 K, of −0.59 eV for Si, in equilibrium with solid Ti₅Si₄ from the Materials Project. It would be 2.29 eV on Ti, in the growth that favours each. At saturation the heat on Si is 0.17 eV, with chemical potentials, counted from the elements at 0 K, of −0.22 eV for Ga and −0.59 eV for Si, in equilibrium with solid Ti₅Si₄ from the Materials Project and solid TiGa₂ from the Materials Project. The higher that is, the less dissolves.", "Relaxing moves the nearest atoms: 2 Si by 0.01 Å inwards on average; 7 Ti by 0.04 Å outwards on average. By the cell's stress and the host's bulk modulus, each atom of Ga would swell the crystal by 3.0 Å³, or 20% of a mean atom's volume. No moment was put on the solute."]}, "run_times": {"this_property": ["Choice of a supercell: 2 s on 16 vCPUs (Intel Xeon).", "r²SCAN single point, 3 runs (8 atoms, 1,152 k-points): 18 to 19 s each on 4 vCPUs (AMD EPYC), summing to 55 s.", "r²SCAN single point, 4 runs (64 atoms): from 71 s (3×3×3 k-mesh, spin-polarised) to 2.1 min (144 k-points) on 16 vCPUs (AMD EPYC), summing to 6.4 min.", "r²SCAN relaxation in a fixed cell, 4 runs (64 atoms, 3×3×3 k-mesh): from 49 s (4 steps) to 65 s (5 steps) on 16 vCPUs, summing to 3.8 min.", "Together these used 2.8 vCPU-hours.", "Its runs, timed or not, include those on the perfect crystal, but not any shared ones behind its elements' energies and its competing phases."]}}